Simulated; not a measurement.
{"fragment": "Mo(HN(CH3)2)(N(CH3)2)3N", "formula": "MoC8H25N5", "face": "β-Mo₂N(001)", "about": "Part of a network of reactions for the thermal atomic layer deposition of Mo2N on itself. The slab was cut from the crystal at rev-vdW-DF2's lattice (a = 4.244, c = 7.987 Å), and is 10.3 Å thick, with its lowest 67% of atoms held and Mo and N outermost. In rev-vdW-DF2 it had the lowest surface energy of 12 endings with the film's own formula, of 8 low-index faces that aren't polar, each in its smallest cell. In rev-vdW-DF2's tests of this slab with Cl, CO and an adatom, a finer k-mesh than the energies' moved an energy of adsorption by up to 0.03 eV (1.3%), a wider cell (where the site was the same) by 0.01 eV (0.4%), and more held layers by 0.01 eV (0.6%), where the percentages are of those energies' mean size. In rev-vdW-DF2 3.5% of the bulk crystal's phonon modes are imaginary, down to 125i cm⁻¹, so it may distort, though this slab didn't. By that functional's static energies this ending would take up more N wherever the film is stable, so a lone fragment here binds to a face that would probably be partly covered. Vibrations are taken on a rigid slab, so by the reduced mass the stretch of a bond to one of its N, other than H's, can be a quarter or more too low. The film is taken to be this form of the crystal, though it may grow in another, or be amorphous.", "method": "Plane-wave PAW DFT. rev-vdW-DF2 made the structures and vibrations, from starts that learned potentials proposed, and r²SCAN+rVV10, optB88-vdW and RPBE are single points on those structures. optB88-vdW is close kin to rev-vdW-DF2, so their agreement shows little, and RPBE has no dispersion, so it binds large fragments too weakly. A star marks what is adsorbed. Each fragment is alone in its cell on a clean face, where a film that grows is crowded and rough. Energies are electronic, with no zero-point energy unless they say so. The slab is Mo108N54, with its lowest 108 atoms held, in a cell of 1.62 nm² by 30 Å, with a dipole correction. Its k-mesh is 2×2 shifted for structures and 2×2 shifted for energies, which are extrapolated from a Gaussian smearing of 0.2 eV. Each energy had a search for lower electronic states. rev-vdW-DF2's also tested for a magnet, and the other methods have spin only where it found one. Free molecules and solids were relaxed in rev-vdW-DF2 too, in cells and meshes of their own, and each method has one cutoff for them and the slab. Atoms count as bonded within 1.22 times the sum of their covalent radii plus 0.1 Å, and hollows of different stacking aren't told apart. Wavenumbers are with the slab held still, so by the reduced mass the stretch of a bond to one of its atoms is too low, by up to about half where that atom is much the lighter.", "search": "The learned potential PET-MAD relaxed 112 starts, which were made by docking it at random sites. It then tried 96 changes to the lowest. Another learned potential relaxed 144 more starts. DFT relaxed 3 of the proposed structures.", "known_errors": ["Against 9 binding energies of H, O and small molecules on Ru, Rh and Ir, derived from measurements, the mean absolute error was 0.33 eV (29% of the mean size) in rev-vdW-DF2, 0.49 (43%) in r²SCAN+rVV10, 0.33 (29%) in optB88-vdW and 0.29 (25%) in RPBE. In rev-vdW-DF2, all of them were too strong. RPBE's error is mostly that of NH₃ and two alkanes, which it binds too weakly or not at all. In rev-vdW-DF2, 7 differences between them of over 0.2 eV (0.61 on average) were 25% off, and 100% had the right sign. So rev-vdW-DF2 missed our pass mark (0.2 eV and 25%, with differences under 50% off and 85% right in sign). Trends between faces are barely tested. No measured case had a halogen, a precursor or a large ligand, or was on Mo or a compound.", "In all 26 whole reactions that were checked against tabulated enthalpies (of metal halides, carbonyls and RuO₄), all four methods put the way from the gaseous precursor to the film too far uphill, by a mean 1.6 to 1.9 eV a molecule (47% to 57% of the mean size). Their spread doesn't show this error, and how it's shared among the steps is unknown.", "A random 75 early fragments were searched again, about three times as hard and from another seed. In rev-vdW-DF2 that found a state over 0.1 eV lower (3% of a mean formation energy) in 6 of them, by at most 0.8 eV. The larger ones among them had had about 50 to 65 starts on PET-MAD, where later ones have 112."], "first_starts_that_became_something_else_on_PET-MAD": {"Mo(N(CH3)2)3N* + HN(CH3)2*": 31, "Mo(HN(CH3)2)(N(CH3)2)2N* + N(CH3)2*": 12, "Mo(N(CH3)2)2N* + HN(CH3)2* + N(CH3)2*": 1, "Mo(CH3N(CH3)N)(N(CH3)2)2* + HN(CH3)2*": 1, "others": 1}, "formation_energy_eV": {"reaction": "Mo(solid) + 8 CH4(g) + 5 NH3(g) → Mo(HN(CH3)2)(N(CH3)2)3N* + 11 H2(g)", "rev-vdW-DF2": 4.52, "r²SCAN+rVV10": 4.83, "optB88-vdW": 3.99, "RPBE": 10.52, "range": "6.53 eV, 109% of their mean size (0.84 eV without RPBE)", "signs": "agree"}, "in_rev-vdW-DF2": {"bonded": "Mo to 4 Mo and 1 N; N to 1 Mo (×4)", "bonds_to_the_slab_Å": {"Mo1–N(s)": [2.11], "Mo1–Mo(s)": [2.58, 2.65, 3.06, 3.23], "N16–Mo(s)": [2.18], "N25–Mo(s)": [2.18], "N34–Mo(s)": [2.19], "N39–Mo(s)": [1.76]}, "own_bonds_Å": {"Mo1–N6": 2.36, "C2–N6": 1.48, "N6–C8": 1.49, "Mo1–N16": 2.19, "C12–N16": 1.48, "N16–C17": 1.47, "Mo1–N25": 2.27, "C21–N25": 1.47, "N25–C26": 1.47, "Mo1–N34": 2.45, "C30–N34": 1.47, "N34–C35": 1.47, "Mo1–N39": 2.09}, "bader_charge_e": -1.14, "bader_charges_e": {"Mo1": 1.43, "C2": 0.32, "N6": -0.97, "C8": 0.3, "C12": 0.28, "N16": -1.04, "C17": 0.32, "C21": 0.27, "N25": -1.06, "C26": 0.3, "C30": 0.28, "N34": -1.05, "C35": 0.27, "N39": -1.07}, "work_function_eV": {"clean": 4.16, "with_it": 2.87}, "d_band_centre_of_the_bonded_atoms_when_clean_eV": -0.31, "largest_move_of_a_slab_atom_Å": 0.32, "wavenumbers_cm-1": "68 78 82 91 97 130 141 154 160 178 180 189 197 206 214 225 234 239 250 258 264 274 279 287 300 317 330 337 340 348 382 402 417 429 449 465 470 484 506 528 551 775 880 887 889 900 970 976 980 989 994 1035 1043 1052 1054 1067 1076 1086 1098 1103 1109 1114 1158 1172 1172 1185 1236 1325 1343 1349 1367 1372 1378 1388 1390 1403 1410 1411 1413 1417 1419 1426 1429 1435 1436 1443 1448 1450 1453 1462 1479 1506 2728 2748 2779 2802 2806 2842 2842 2845 2866 2878 2885 2889 2892 2921 2924 2938 2947 3019 3031 3054 3055 3087 3095 3142 3337", "structure_Å": "Mo1 0.00 0.00 1.76; C2 0.71 0.61 4.96; H3 0.28 1.62 5.00; H4 0.75 0.22 5.99; H5 1.72 0.67 4.56; N6 -0.14 -0.24 4.10; H7 0.24 -1.19 4.14; C8 -1.50 -0.29 4.68; H9 -1.47 -0.69 5.71; H10 -2.16 -0.89 4.05; H11 -1.91 0.73 4.71; C12 -1.60 2.57 2.61; H13 -1.88 3.58 2.21; H14 -2.38 1.85 2.39; H15 -1.51 2.70 3.70; N16 -0.30 2.16 2.03; C17 0.66 3.16 2.51; H18 0.93 3.01 3.57; H19 1.60 3.13 1.94; H20 0.23 4.17 2.41; C21 3.16 1.21 2.24; H22 4.21 0.89 2.05; H23 2.87 2.03 1.55; H24 3.15 1.65 3.25; N25 2.25 0.06 2.09; C26 2.89 -0.99 2.90; H27 3.75 -1.44 2.36; H28 2.20 -1.79 3.15; H29 3.29 -0.58 3.84; C30 -1.45 -2.94 2.51; H31 -2.32 -2.32 2.27; H32 -1.32 -2.98 3.61; H33 -1.65 -4.00 2.20; N34 -0.23 -2.44 1.85; C35 0.82 -3.35 2.32; H36 0.53 -4.40 2.14; H37 0.99 -3.28 3.41; H38 1.78 -3.14 1.81; N39 -2.08 -0.22 1.75; Mo(s) -0.32 1.83 -0.13; Mo(s) -0.33 -2.44 -0.34; N(s) -0.32 -0.33 -0.30; Mo(s) -2.53 -0.27 0.05; Mo(s) 1.84 -0.27 -0.03"}, "doubts": ["Some of these results are doubtful; see the notes after them."], "notes_on_the_results": {"doubts": ["In DFT 2 of its 3 starts didn't stay whole, and the lowest of those became Mo(HN(CH3)2)(N(CH3)2)2N* + N(CH3)2*, so this minimum may be a high and short-lived one, whose energy is no guide to how strongly the face binds it."]}, "run_times": ["a search for a fragment's poses with the learned potential PET-MAD (201 atoms): 2,539 s on 16 vCPUs (AMD EPYC).", "relaxations with a learned potential, and not DFT (201 atoms): 52 s on one shared H100.", "rev-vdW-DF2 relaxation of a slab, 4 runs (162 to 201 atoms): 446 to 4,286 s each on 16 vCPUs (AMD EPYC, Intel Xeon).", "rev-vdW-DF2 single point on a slab, with a search for lower electronic states, 3 runs (162 to 201 atoms): 199 to 809 s each on 16 vCPUs (AMD EPYC, Intel Xeon).", "r²SCAN+rVV10 single point on a slab, with a search for lower electronic states, 2 runs (162 to 201 atoms): 335 to 519 s each on 16 vCPUs (AMD EPYC, Intel Xeon).", "optB88-vdW single point on a slab, with a search for lower electronic states, 2 runs (162 to 201 atoms): 121 to 158 s each on 16 vCPUs (AMD EPYC).", "RPBE single point on a slab, with a search for lower electronic states, 2 runs (162 to 201 atoms): 101 to 106 s each on 16 vCPUs (AMD EPYC, Intel Xeon).", "rev-vdW-DF2 force constants of an adsorbate by finite differences in the DFT code, 7 runs (201 atoms): 1,614 to 6,853 s each on 16 vCPUs (AMD EPYC, Intel Xeon)."]}